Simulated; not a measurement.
{"formula": "LaPt3Si2", "space_group": "C2/m", "property": "orbital make-up of the electronic states", "method": {"name": "r²SCAN, with Löwdin's projections of the states", "program": "our DFT code", "known_error": "In our tests on 61 crystals, our DFT code and VASP agreed within 0.05 eV on a centre and 1 point on a share nine times in ten, but another choice of orbitals often changes a share by 10 to 60% of itself, and typically moves a centre by 0.1 eV, or by 0.3 for an early metal's d and 0.7 for a metal's p."}, "notes": ["Our DFT code projects the states on free atoms' orbitals, made orthogonal by Löwdin's method, and our own script averages over energy, so counts and shares are approximate.", "A shell's centre is the mean energy of the middle 80% of its filled states, over all its element's atoms, and its marks are the means around their 10% and 90% points. Its count includes its share of the bonds, so a formally empty shell has one too.", "Energies are from the Fermi level, and states are counted down to −12 eV, or −17 for La 5d and Si 3p. A shell may have gaps between its marks, so its centre is a mean and needn't be a level. Weight in a distant band can pull a mark far out, and the centre too.", "Densities of states are of both spins, and are converged to about 5%, except beside narrow peaks and in dips. Those at the Fermi level are averaged over about 0.1 eV, so beside a steep edge they take in its tail.", "The rest of the states lies in shells that aren't named, such as most elements' outer s, or in no orbital, as between the atoms. Most metals' empty p shells aren't projected on, so their neighbours' counts and shares take in part of that weight.", "The d shell of La is wide enough to take in part of the neighbours' states, so its weight in the filled states and at the Fermi level can be too high.", "The f shell of La is empty in the free atom, so its count is mixed in from other states, and its weight in the filled states and at the Fermi level depends much on the projection.", "These states are calculated without spin–orbit coupling, which would split Pt 5d."], "values": {"filled_shells": {"La 5d": {"electrons_per_atom": 2.1, "centre_eV": -3.13, "lower_mark_eV": -7.9, "upper_mark_eV": -0.4}, "La 4f": {"electrons_per_atom": 0.2, "centre_eV": -2.44, "lower_mark_eV": -5.7, "upper_mark_eV": -0.3}, "Pt 5d": {"electrons_per_atom": 9.0, "centre_eV": -4.11, "lower_mark_eV": -6.4, "upper_mark_eV": -2.2}, "Si 3p": {"electrons_per_atom": 2.8, "centre_eV": -4.46, "lower_mark_eV": -7.3, "upper_mark_eV": -0.9}}, "states_at_the_fermi_level_per_eV_per_atom": 0.44, "mean_states_per_eV_per_atom_in_ranges_from_the_fermi_level": {"−1.5 to 0 eV": 0.39, "−0.3 to 0 eV": 0.38, "0 to 0.3 eV": 0.55, "0 to 1.5 eV": 0.46}, "shares_at_the_fermi_level_percent": {"Pt 5d": 34, "Si 3p": 27, "La 5d": 23, "La 4f": 3, "the rest": 13}, "states_at_the_fermi_level_per_eV_per_atom_of_its_element": {"La 5d": 0.62, "La 4f": 0.072, "Pt 5d": 0.3, "Si 3p": 0.35}}, "structure": {"cell": {"a": 15.065, "b": 4.113, "c": 7.631, "beta": 113.32}, "sites": [["La", "4i", 0.1577, 0, 0.0816], ["Pt", "4i", 0.0296, 0, 0.3403], ["Pt", "4i", 0.3213, 0, 0.5801], ["Pt", "4i", 0.3829, 0, 0.2724], ["Si", "4i", 0.1738, 0, 0.6356], ["Si", "4i", 0.4859, 0, 0.8318]], "relaxed_in": "r²SCAN", "starting_structure": "a calculated one from the Alexandria database"}, "ground_state": {"method": "r²SCAN", "program": "our DFT code", "energy_above_hull_meV_per_atom": 90, "magnetic_order": "none"}, "notes_on_the_results": {"notes": ["Within 1.5 eV of the Fermi level the density of states, per eV and atom and averaged over about 0.1 eV, is highest (0.63) at −0.70 eV. Within 1.5 eV of the Fermi level it is lowest (0.26) at −1.15 eV."]}, "run_times": {"this_property": ["Our DFT code, r²SCAN single point with density of states (12 atoms, 405 k-points, 2,890-point k-mesh for the density of states): 2.3 min on 16 vCPUs (Intel Xeon)."]}}